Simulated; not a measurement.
{"material": "amorphous SiO₂/largely crystalline HfO₂ with an oxide layer of 75% Pa and 25% V", "family": "dipole layers between amorphous silica and largely crystalline hafnia", "design": {"dopant": "V", "codopant": "Pa", "share": 75}, "added_cations_1e14_per_cm2": {"Pa": 5.44, "V": 1.81}, "method": "Learned potentials made this structure. NEP89 quenched the two films, and PET-MAD relaxed them, and then, with every mass set to 25 u, melted the middle of the stack at 5000 K, held it at 3200 K for 4.5 ps, cooled it to 1400 K in 9 ps and then to 100 K, and relaxed it. r²SCAN at 500 eV (PAW, Γ point, dipole correction) then relaxed it for up to 12 steps, towards 0.12 eV/Å. Atoms tagged 0 stayed where the potentials put them, and those tagged 2 moved as one body. The undoped stacks' and crystalline oxides' values were calculated beforehand in the DFT code, with the same PAW files. A threshold shift is the vacuum step of a blank, which is the same stack with a layer of HfO₂, less this stack's.", "check_against_measurements": "This method missed its check: for six elements, differences between mean shifts were 0.32 V off, where 0.25 was allowed and predicting no change gives 0.44. That supports a large change's direction, and not its size. The other quantities are unchecked. No measured shift was compared for Pa. No measured shift was compared for V.", "limits": "There is no silicon channel, gate metal or fixed charge, and the layer was put at the interface by hand. The potentials have no explicit long-range electrostatics. PET-MAD's energies favour large dipoles more than r²SCAN's do, so it probably exaggerates differences between layers. The slab's free faces can set its gap. The melt's height is fixed by an assumed volume for each oxide, which the added thickness mostly repeats.", "note": "This is one small glass. Its step scatters from glass to glass by 0.6 to 1.2 V, depending on the layer, so only the mean of many is a prediction. A state's shares are as the DFT code divides it among the atoms, and another division would give other shares.", "zero_of_the_shifts": "The blank only adds HfO₂ to HfO₂, which should shift nothing, yet its vacuum step lies 0.26 ± 0.05 V from that of the stack with no layer, for an unknown cause. So the zero of these shifts is unsure by about that much, and those from the blank were mostly more negative than the measured ones.", "threshold_shift_of_all_cells_V": {"mean": -0.267, "standard_error": 0.06, "cells": 127, "mean_from_the_stack_with_no_layer": -0.001}, "r2SCAN": {"vacuum_step_hafnia_less_silica_eV": -1.145, "slab_gap_eV": 2.92, "highest_filled_state_shares": {"Si": 0.0, "O": 0.95, "Hf": 0.04, "Pa": 0.0, "V": 0.0}, "lowest_empty_state_shares": {"Si": 0.0, "O": 0.13, "Hf": 0.0, "Pa": 0.71, "V": 0.15}, "threshold_shift_V": -0.122, "largest_force_left_eV_per_angstrom": 0.076, "dopants": {"Pa": {"effective_coordination_number": 5.59, "oxygen_bond_angstrom": 2.184, "share_of_its_oxygens_on_Si": 0.33, "share_of_its_oxygens_on_Hf": 0.48}, "V": {"effective_coordination_number": 3.96, "oxygen_bond_angstrom": 1.707, "share_of_its_oxygens_on_Si": 0.12, "share_of_its_oxygens_on_Hf": 0.25}}, "Si_O_Si_bridges": 41, "oxygens_on_one_Si": 14, "O_O_bonds": 0}, "structure_from_the_learned_potentials": {"cell_angstrom": [10.5, 10.5, 30.0], "elements": "Si O Si O O O O O O Si O O Si O O O Si O O O Si O O O Si O O O O O Si O Si Si Si Si Si Si O O O O O Si Si O O O Si O O Si O Si Si O O Si O Si O O O O Si O O O O O Si O O O O Hf O O O O Hf O O Hf O Hf Hf O O O O O Hf O Hf O Hf O Hf Hf Hf O Hf O Hf O Hf O Hf O O Hf O O Hf O Hf O O O O O O Hf Hf Hf Hf O O O O Hf O O O O O O O O O Hf O O O O Pa O Pa O O Pa O Pa O O O V Pa O O O O O O O O V O Pa O O", "tags": "1101011001111011100000001111101011110001110010010010100110011011100100011222211212221212111121121112121222112221121122111211122112222222111122121111111111111111111111111111", "positions_angstrom": [[9.981, 6.634, 11.516], [6.539, 1.399, 12.984], [9.562, 9.841, 6.608], [5.902, 1.53, 15.533], [8.583, 8.67, 6.0], [0.401, 5.399, 10.996], [7.43, 10.193, 15.136], [3.155, 3.699, 8.164], [9.185, 4.072, 5.904], [4.854, 6.788, 10.592], [4.437, 8.113, 9.753], [9.112, 0.317, 12.267], [7.627, 7.817, 9.85], [2.905, 9.26, 7.896], [8.581, 1.965, 14.544], [6.165, 2.684, 10.59], [3.211, 9.085, 9.436], [1.441, 1.63, 7.599], [7.373, 2.01, 6.083], [2.531, 6.176, 7.613], [7.741, 3.559, 6.534], [5.068, 5.57, 7.893], [2.299, 7.861, 5.673], [6.284, 1.317, 8.354], [7.144, 1.2, 14.513], [1.384, 3.145, 9.946], [10.263, 10.047, 10.171], [9.277, 2.092, 18.969], [4.073, 1.558, 12.067], [8.574, 0.166, 7.625], [3.375, 0.142, 11.755], [7.752, 3.458, 8.19], [7.069, 4.773, 15.998], [7.144, 2.323, 9.322], [5.539, 2.322, 12.089], [8.792, 0.06, 10.696], [7.122, 0.737, 7.098], [2.515, 6.272, 5.996], [0.587, 4.054, 7.619], [8.137, 4.938, 14.803], [0.466, 1.784, 20.983], [3.843, 5.624, 9.999], [2.121, 0.061, 5.695], [1.067, 1.28, 6.03], [9.224, 6.089, 14.49], [4.037, 5.784, 5.519], [10.129, 0.573, 5.696], [1.893, 8.49, 10.15], [3.575, 5.255, 8.448], [0.416, 9.106, 7.12], [9.298, 6.117, 12.874], [7.108, 8.424, 6.699], [1.695, 10.408, 12.026], [5.492, 5.781, 6.333], [1.964, 9.177, 6.57], [4.105, 9.416, 12.522], [3.515, 0.008, 10.141], [1.657, 3.068, 8.335], [7.347, 8.009, 8.259], [1.15, 3.985, 11.353], [7.719, 9.341, 10.472], [6.373, 9.893, 6.54], [6.464, 6.827, 10.404], [5.354, 7.877, 14.987], [0.845, 9.26, 11.093], [0.985, 2.749, 5.321], [1.237, 5.369, 5.448], [8.362, 1.473, 10.006], [6.233, 7.219, 6.067], [6.572, 4.59, 6.007], [0.334, 4.105, 6.018], [4.002, 0.687, 17.742], [5.232, 3.732, 12.813], [2.287, 8.336, 22.858], [0.524, 3.402, 24.674], [4.036, 7.222, 23.145], [5.782, 5.815, 22.66], [2.088, 1.761, 19.091], [4.302, 8.442, 17.355], [7.54, 0.595, 24.61], [5.846, 0.406, 20.583], [4.032, 3.406, 24.672], [0.531, 0.593, 24.616], [4.03, 1.971, 23.147], [4.135, 1.752, 20.868], [0.536, 7.219, 23.152], [7.466, 3.042, 18.815], [7.528, 3.405, 24.67], [5.677, 9.467, 19.176], [6.109, 1.564, 18.842], [5.631, 4.167, 18.836], [7.707, 4.504, 20.231], [9.279, 4.555, 24.247], [7.401, 6.905, 21.004], [5.75, 5.501, 20.492], [2.275, 0.558, 22.662], [5.196, 6.712, 16.752], [0.523, 4.435, 20.819], [0.538, 3.132, 19.241], [2.278, 4.554, 24.247], [2.199, 0.336, 20.571], [5.78, 3.086, 22.852], [9.37, 5.72, 20.468], [4.029, 5.846, 24.613], [0.526, 1.968, 23.145], [4.043, 8.654, 24.674], [3.912, 8.36, 19.424], [2.219, 9.458, 19.069], [5.781, 4.556, 24.241], [7.536, 8.655, 24.671], [5.787, 8.338, 22.85], [0.486, 8.37, 19.289], [9.548, 9.849, 18.583], [9.279, 5.815, 22.666], [2.303, 5.57, 20.58], [2.512, 4.428, 12.144], [9.289, 9.807, 24.243], [9.29, 8.336, 22.858], [0.413, 9.77, 20.802], [2.274, 4.333, 18.87], [5.601, 6.898, 18.987], [0.541, 8.651, 24.679], [2.289, 4.27, 14.839], [9.282, 0.528, 20.434], [7.356, 8.203, 19.346], [7.532, 1.971, 23.141], [5.789, 9.804, 24.242], [10.169, 4.968, 18.528], [0.538, 7.014, 20.99], [5.784, 0.562, 22.66], [7.527, 5.847, 24.619], [7.536, 7.222, 23.146], [4.033, 0.595, 24.615], [2.277, 3.083, 22.862], [9.285, 0.561, 22.655], [2.273, 5.81, 22.664], [3.962, 9.769, 20.902], [7.258, 8.74, 17.333], [3.996, 6.972, 20.998], [4.012, 4.448, 20.74], [0.53, 5.844, 24.624], [2.288, 9.804, 24.247], [3.637, 2.96, 16.685], [9.278, 3.089, 22.853], [7.672, 9.708, 20.638], [9.167, 7.295, 19.207], [3.995, 2.801, 18.87], [7.076, 6.062, 16.986], [3.894, 5.168, 13.572], [5.513, 5.013, 15.378], [0.92, 3.216, 16.959], [5.342, 10.274, 16.67], [2.165, 6.93, 19.035], [9.121, 9.139, 16.35], [10.357, 10.18, 15.002], [0.319, 2.971, 12.338], [7.427, 3.475, 16.897], [3.996, 8.518, 14.096], [10.416, 1.292, 13.634], [8.986, 7.034, 10.283], [4.64, 6.642, 12.188], [0.389, 7.858, 17.203], [3.569, 9.759, 15.093], [2.89, 7.22, 14.127], [0.101, 5.746, 15.29], [8.805, 7.562, 15.023], [1.789, 1.601, 14.776], [2.17, 2.896, 15.835], [0.206, 8.052, 11.951], [1.25, 5.786, 17.077], [3.284, 5.976, 16.707], [7.529, 1.725, 20.999]]}, "structure_after_r2SCAN": {"cell_angstrom": [10.5, 10.5, 30.0], "elements": "Si O Si O O O O O O Si O O Si O O O Si O O O Si O O O Si O O O O O Si O Si Si Si Si Si Si O O O O O Si Si O O O Si O O Si O Si Si O O Si O Si O O O O Si O O O O O Si O O O O Hf O O O O Hf O O Hf O Hf Hf O O O O O Hf O Hf O Hf O Hf Hf Hf O Hf O Hf O Hf O Hf O O Hf O O Hf O Hf O O O O O O Hf Hf Hf Hf O O O O Hf O O O O O O O O O Hf O O O O Pa O Pa O O Pa O Pa O O O V Pa O O O O O O O O V O Pa O O", "tags": "1101011001111011100000001111101011110001110010010010100110011011100100011222211212221212111121121112121222112221121122111211122112222222111122121111111111111111111111111111", "positions_angstrom": [[9.881, 6.773, 11.428], [6.201, 1.688, 12.767], [9.562, 9.841, 6.608], [5.39, 2.059, 15.268], [8.583, 8.67, 6.0], [0.278, 5.524, 10.912], [6.921, 10.674, 14.989], [3.155, 3.699, 8.164], [9.185, 4.072, 5.904], [4.79, 6.901, 10.575], [4.393, 8.243, 9.77], [8.919, 0.372, 12.292], [7.541, 7.902, 9.847], [2.905, 9.26, 7.896], [8.123, 2.408, 14.341], [5.97, 2.927, 10.422], [3.156, 9.192, 9.439], [1.441, 1.63, 7.599], [7.373, 2.01, 6.083], [2.531, 6.176, 7.613], [7.741, 3.559, 6.534], [5.068, 5.57, 7.893], [2.299, 7.861, 5.673], [6.284, 1.317, 8.354], [6.673, 1.665, 14.335], [1.323, 3.198, 9.93], [10.102, 10.131, 10.172], [8.619, 2.781, 18.778], [3.774, 1.897, 11.839], [8.574, 0.166, 7.625], [3.192, 0.419, 11.587], [7.752, 3.458, 8.19], [6.577, 5.307, 15.857], [7.048, 2.402, 9.302], [5.243, 2.655, 11.888], [8.633, 0.127, 10.711], [7.122, 0.737, 7.098], [2.515, 6.272, 5.996], [0.587, 4.054, 7.619], [7.61, 5.42, 14.623], [-0.217, 2.504, 20.752], [3.82, 5.699, 9.986], [2.121, 0.061, 5.695], [1.067, 1.28, 6.03], [8.739, 6.519, 14.267], [4.037, 5.784, 5.519], [10.129, 0.573, 5.696], [1.82, 8.632, 10.145], [3.575, 5.255, 8.448], [0.416, 9.106, 7.12], [9.034, 6.289, 12.701], [7.108, 8.424, 6.699], [1.562, 10.594, 11.918], [5.492, 5.781, 6.333], [1.964, 9.177, 6.57], [4.014, 9.739, 12.349], [3.398, 0.187, 9.998], [1.657, 3.068, 8.335], [7.347, 8.009, 8.259], [0.978, 4.091, 11.269], [7.558, 9.424, 10.461], [6.373, 9.893, 6.54], [6.402, 6.898, 10.428], [4.986, 8.437, 14.879], [0.74, 9.391, 11.062], [0.985, 2.749, 5.321], [1.237, 5.369, 5.448], [8.205, 1.564, 10.085], [6.233, 7.219, 6.067], [6.572, 4.59, 6.007], [0.334, 4.105, 6.018], [3.381, 1.316, 17.488], [4.962, 4.049, 12.663], [1.576, 9.117, 22.614], [-0.187, 4.184, 24.43], [3.325, 8.004, 22.901], [5.07, 6.597, 22.415], [1.436, 2.471, 18.865], [3.628, 9.05, 17.117], [6.829, 1.377, 24.366], [5.119, 1.116, 20.356], [3.321, 4.188, 24.428], [-0.181, 1.375, 24.372], [3.318, 2.753, 22.903], [3.401, 2.484, 20.654], [-0.175, 8.001, 22.908], [6.782, 3.724, 18.722], [6.816, 4.186, 24.425], [5.027, 10.197, 18.905], [5.333, 2.335, 18.683], [5.009, 4.914, 18.618], [7.041, 5.253, 20.063], [8.567, 5.336, 24.003], [6.68, 7.704, 20.774], [5.108, 6.262, 20.274], [1.563, 1.34, 22.418], [4.719, 7.332, 16.65], [-0.133, 5.14, 20.633], [-0.123, 3.821, 19.037], [1.567, 5.336, 24.003], [1.497, 1.06, 20.33], [5.068, 3.868, 22.608], [8.726, 6.398, 20.251], [3.317, 6.627, 24.369], [-0.185, 2.75, 22.901], [3.331, 9.436, 24.429], [3.231, 9.08, 19.154], [1.502, 10.141, 18.855], [5.07, 5.337, 23.997], [6.824, 9.436, 24.427], [5.075, 9.12, 22.606], [-0.232, 9.044, 19.079], [8.574, 10.362, 18.43], [8.568, 6.596, 22.422], [1.639, 6.293, 20.365], [2.314, 4.524, 12.095], [8.578, 10.589, 23.998], [8.578, 9.118, 22.614], [-0.321, 10.506, 20.518], [1.622, 5.027, 18.676], [4.975, 7.614, 18.765], [-0.171, 9.433, 24.435], [1.764, 4.88, 14.668], [8.556, 1.249, 20.236], [6.764, 9.011, 19.15], [6.82, 2.752, 22.897], [5.078, 10.586, 23.998], [9.586, 5.674, 18.337], [-0.14, 7.756, 20.75], [5.072, 1.344, 22.415], [6.816, 6.629, 24.375], [6.824, 8.003, 22.902], [3.321, 1.377, 24.371], [1.566, 3.864, 22.618], [8.573, 1.343, 22.411], [1.561, 6.592, 22.419], [3.282, 10.503, 20.623], [6.457, 9.209, 17.073], [3.294, 7.72, 20.74], [3.357, 5.178, 20.488], [-0.181, 6.625, 24.38], [1.576, 10.586, 24.003], [3.076, 3.627, 16.519], [8.567, 3.871, 22.609], [6.923, 10.488, 20.519], [8.474, 7.92, 18.984], [3.349, 3.562, 18.708], [6.614, 6.619, 16.802], [3.592, 5.463, 13.464], [5.017, 5.54, 15.253], [0.337, 3.928, 16.752], [4.682, 10.846, 16.467], [1.471, 7.624, 18.795], [8.396, 9.476, 16.112], [9.76, 10.703, 15.093], [0.031, 3.141, 12.203], [6.877, 4.013, 16.763], [3.66, 8.933, 13.908], [9.975, 1.635, 13.601], [8.95, 7.187, 10.175], [4.472, 6.874, 12.158], [-0.325, 8.446, 17.016], [3.12, 10.24, 14.79], [2.624, 7.578, 13.891], [-0.436, 6.298, 15.181], [8.25, 8.028, 14.603], [1.276, 2.146, 14.73], [1.607, 3.533, 15.684], [0.135, 8.155, 11.922], [0.738, 6.433, 16.915], [2.806, 6.563, 16.637], [6.822, 2.517, 20.73]]}, "run_times": ["melt and quench of 2 cells with the learned potential PET-MAD, 64 runs (172 atoms): 1,989 to 6,439 s each on 4 vCPUs (AMD EPYC, Intel Xeon).", "r²SCAN relaxation, 128 runs (172 atoms): 423 to 2,079 s each on 16 vCPUs (AMD EPYC, Intel Xeon).", "HSE06 single point, 4 runs (172 atoms): 623 to 1,666 s each on 16 vCPUs (AMD EPYC, Intel Xeon)."]}